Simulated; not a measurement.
{"material": "amorphous SiO₂/largely crystalline HfO₂ with an oxide layer of 50% Po and 50% Y, at 3.6×10¹⁴ cations/cm²", "family": "thinner and thicker dipole layers between amorphous silica and largely crystalline hafnia", "design": {"dopant": "Y", "codopant": "Po", "share": 50, "cations": 4}, "added_cations_1e14_per_cm2": {"Po": 1.81, "Y": 1.81}, "method": "Learned potentials made this structure. NEP89 quenched the two films, and PET-MAD relaxed them, and then, with every mass set to 25 u, melted the middle of the stack at 5000 K, held it at 3200 K for 4.5 ps, cooled it to 1400 K in 9 ps and then to 100 K, and relaxed it. r²SCAN at 500 eV (PAW, Γ point, dipole correction) then relaxed it for up to 12 steps, towards 0.12 eV/Å. Atoms tagged 0 stayed where the potentials put them, and those tagged 2 moved as one body. The undoped stacks' and crystalline oxides' values were calculated beforehand in the DFT code, with the same PAW files. A threshold shift is the vacuum step of a blank, which is the same stack with a layer of HfO₂, less this stack's. The blank's layer has as many cations as this one. What HSE06 adds to the blank is taken from a blank with eight. No cell was tested for whether bonds still join the silica to the hafnia.", "check_against_measurements": "At this dose the method failed its check. With La, Al and Y, mean shifts from the blank were 0.165 V off, where predicting no shift gives 0.166, though the three came out in the measured order. From the stack with no layer, which wasn't the check's zero, they were 0.05 V off. The measured values were interpolated or scaled from other doses, and the other elements and quantities are unchecked at this one. No measured shift was compared for Po. Measured with Y alone, in other stacks: −0.14 V for 0.1 nm of its oxide, and −0.22 V for 0.7 nm (Zheng et al., IEEE Transactions on Electron Devices, 2022).", "limits": "There is no silicon channel, gate metal or fixed charge, and the layer was put at the interface by hand. The potentials have no explicit long-range electrostatics. PET-MAD's energies favour large dipoles more than r²SCAN's do, so it probably exaggerates differences between layers. The slab's free faces can set its gap. The melt's height is fixed by an assumed volume for each oxide, which the added thickness mostly repeats.", "note": "This is one small glass. Its step scatters from glass to glass by 0.6 to 1.2 V, depending on the layer, so only the mean of many is a prediction. A state's shares are as the DFT code divides it among the atoms, and another division would give other shares.", "zero_of_the_shifts": "The blank only adds HfO₂ to HfO₂, which should shift nothing, yet its vacuum step lies 0.21 ± 0.05 V from that of the stack with no layer, for an unknown cause. So the zero of these shifts is unsure by about that much, and those from the blank were mostly more negative than the measured ones.", "threshold_shift_of_all_cells_V": {"mean": -0.517, "standard_error": 0.073, "cells": 127, "mean_from_the_stack_with_no_layer": -0.297}, "r2SCAN": {"vacuum_step_hafnia_less_silica_eV": -2.168, "slab_gap_eV": 3.182, "highest_filled_state_shares": {"O": 0.88, "Si": 0.01, "Hf": 0.04, "Po": 0.07, "Y": 0.0}, "lowest_empty_state_shares": {"O": 0.47, "Si": 0.01, "Hf": 0.16, "Po": 0.37, "Y": 0.0}, "threshold_shift_V": 0.979, "largest_force_left_eV_per_angstrom": 0.169, "dopants": {"Po": {"effective_coordination_number": 4.03, "oxygen_bond_angstrom": 2.134, "share_of_its_oxygens_on_Si": 0.22, "share_of_its_oxygens_on_Hf": 0.78}, "Y": {"effective_coordination_number": 5.42, "oxygen_bond_angstrom": 2.255, "share_of_its_oxygens_on_Si": 0.4, "share_of_its_oxygens_on_Hf": 0.7}}, "Si_O_Si_bridges": 42, "oxygens_on_one_Si": 12, "O_O_bonds": 0}, "structure_from_the_learned_potentials": {"cell_angstrom": [10.5, 10.5, 28.0], "elements": "O O Si O O O O O O O Si O O O Si Si O O Si Si O O Si Si O O Si O Si Si O Si Si Si Si Si O Si Si O Si O Si O O O O O Si O O O O O O Si O O O O O O O Si O O Si O O O O O O Hf Hf Hf O O O Hf O O O O O Hf O O O Hf Hf Hf O O O Hf O O O O O Hf O O O O O O O Hf O O O O Hf O Hf O O Hf Hf O O O Hf O O O O O Hf O Hf Hf Hf Hf O Hf O O O Hf O Hf O O O O Po O Y O Po Y O", "tags": "10100010110100101111011010000011100011111111101011110000100000100001011122112221211122111112122221211212212122121111121221112222222111121112222111111111111", "positions_angstrom": [[8.523, 8.622, 10.165], [10.096, 2.97, 6.188], [0.798, 10.49, 11.473], [10.276, 7.886, 8.311], [8.275, 9.634, 7.668], [0.673, 5.413, 7.429], [8.132, 4.98, 10.53], [6.567, 9.819, 5.523], [1.217, 6.178, 9.885], [1.365, 1.493, 11.692], [7.968, 6.648, 6.537], [5.384, 7.566, 14.56], [10.433, 0.871, 7.732], [6.603, 4.826, 8.529], [4.523, 7.557, 10.95], [10.237, 1.318, 6.178], [7.618, 5.934, 13.307], [8.03, 2.446, 10.44], [6.903, 1.67, 11.391], [1.634, 6.236, 11.508], [8.426, 7.992, 5.681], [2.946, 3.367, 10.816], [4.464, 2.971, 10.304], [3.906, 7.888, 8.087], [3.175, 6.767, 11.398], [9.047, 0.356, 5.553], [1.273, 0.52, 8.563], [5.052, 3.951, 6.707], [8.095, 9.594, 6.055], [8.754, 8.41, 8.619], [5.389, 4.254, 10.66], [4.6, 8.822, 13.767], [1.462, 2.686, 10.621], [2.573, 0.771, 6.023], [4.541, 2.48, 7.158], [5.128, 10.182, 6.188], [0.262, 6.963, 12.087], [0.413, 2.667, 15.088], [8.346, 9.588, 11.458], [8.051, 8.761, 12.783], [6.548, 5.254, 10.119], [4.748, 8.594, 12.178], [2.678, 4.792, 14.23], [0.072, 3.568, 10.866], [1.888, 5.154, 12.799], [2.347, 10.496, 7.459], [5.454, 10.119, 14.232], [4.578, 6.407, 7.938], [9.07, 3.663, 10.132], [9.669, 3.683, 14.833], [5.893, 6.684, 10.626], [5.293, 1.794, 11.032], [7.896, 7.128, 8.106], [5.435, 1.147, 6.87], [3.135, 2.264, 6.362], [9.962, 4.317, 7.15], [7.065, 2.122, 12.908], [4.354, 2.448, 8.764], [2.32, 7.533, 7.848], [6.473, 6.124, 6.18], [8.878, 5.3, 6.427], [1.109, 0.936, 5.343], [4.179, 8.391, 9.597], [0.96, 6.769, 8.323], [9.624, 3.639, 8.597], [4.681, 8.892, 7.073], [5.628, 5.337, 7.33], [1.585, 2.017, 9.148], [3.78, 10.468, 5.264], [7.141, 0.096, 11.119], [9.693, 10.484, 11.563], [1.169, 10.07, 9.892], [5.877, 5.625, 20.726], [7.132, 2.123, 22.307], [6.183, 5.57, 14.705], [6.0, 1.978, 18.587], [8.6, 5.627, 20.912], [5.877, 2.124, 20.725], [5.84, 0.374, 22.682], [3.619, 7.408, 16.157], [5.838, 7.38, 22.681], [10.02, 5.506, 16.956], [7.787, 8.909, 17.175], [7.594, 5.125, 17.875], [0.585, 3.876, 22.673], [9.716, 7.375, 21.2], [4.825, 9.08, 16.986], [5.096, 6.043, 16.663], [7.827, 2.31, 17.642], [3.66, 0.215, 17.186], [8.633, 0.32, 17.325], [7.134, 9.122, 22.307], [10.477, 2.375, 16.76], [3.352, 2.126, 20.921], [5.88, 9.12, 20.723], [9.714, 3.875, 21.199], [0.586, 0.375, 22.674], [7.819, 6.695, 15.678], [8.602, 9.124, 20.913], [5.09, 3.817, 19.022], [10.082, 7.529, 18.894], [4.464, 7.378, 21.211], [7.163, 0.228, 18.769], [8.281, 7.373, 22.73], [3.026, 3.875, 22.733], [4.627, 7.356, 19.111], [5.838, 3.878, 22.682], [2.106, 3.613, 18.361], [8.279, 3.875, 22.725], [1.876, 9.124, 22.307], [10.092, 3.901, 19.055], [0.584, 7.375, 22.674], [2.45, 0.284, 15.697], [2.232, 8.219, 17.44], [5.749, 5.693, 18.576], [5.011, 1.657, 16.834], [0.838, 2.083, 18.616], [0.628, 5.619, 20.717], [9.969, 8.274, 14.656], [1.878, 5.623, 22.306], [7.133, 5.625, 22.306], [2.446, 5.977, 15.364], [4.689, 0.355, 19.092], [7.847, 0.501, 15.505], [9.715, 0.376, 21.201], [3.349, 9.128, 20.921], [3.025, 0.376, 22.736], [3.35, 5.627, 20.92], [0.624, 2.123, 20.719], [8.281, 0.374, 22.728], [4.466, 0.376, 21.212], [9.969, 0.452, 19.043], [8.528, 6.967, 17.554], [0.812, 9.214, 18.44], [6.076, 8.991, 18.624], [4.466, 3.878, 21.21], [4.327, 4.68, 14.126], [1.02, 9.863, 14.661], [10.402, 9.79, 16.777], [0.626, 9.12, 20.719], [8.598, 2.124, 20.913], [1.878, 2.125, 22.305], [3.024, 7.375, 22.734], [8.639, 3.849, 16.615], [1.397, 9.66, 12.711], [0.286, 1.193, 14.449], [3.144, 8.599, 14.51], [2.042, 0.463, 18.474], [9.642, 6.403, 13.79], [6.95, 3.86, 15.479], [6.231, 1.729, 14.755], [7.127, 7.283, 18.953], [0.988, 5.354, 18.465], [7.45, 8.886, 14.802], [1.843, 3.448, 14.81]]}, "structure_after_r2SCAN": {"cell_angstrom": [10.5, 10.5, 28.0], "elements": "O O Si O O O O O O O Si O O O Si Si O O Si Si O O Si Si O O Si O Si Si O Si Si Si Si Si O Si Si O Si O Si O O O O O Si O O O O O O Si O O O O O O O Si O O Si O O O O O O Hf Hf Hf O O O Hf O O O O O Hf O O O Hf Hf Hf O O O Hf O O O O O Hf O O O O O O O Hf O O O O Hf O Hf O O Hf Hf O O O Hf O O O O O Hf O Hf Hf Hf Hf O Hf O O O Hf O Hf O O O O Po O Y O Po Y O", "tags": "10100010110100101111011010000011100011111111101011110000100000100001011122112221211122111112122221211212212122121111121221112222222111121112222111111111111", "positions_angstrom": [[8.507, 8.678, 10.162], [10.096, 2.97, 6.188], [0.994, 10.416, 11.444], [10.276, 7.886, 8.311], [8.275, 9.634, 7.668], [0.673, 5.413, 7.429], [8.175, 4.855, 10.524], [6.567, 9.819, 5.523], [1.305, 6.126, 9.839], [1.457, 1.443, 11.659], [7.968, 6.648, 6.537], [5.527, 7.562, 14.382], [10.433, 0.871, 7.732], [6.603, 4.826, 8.529], [4.638, 7.542, 10.86], [10.237, 1.318, 6.178], [7.543, 5.842, 13.005], [8.185, 2.265, 10.38], [7.02, 1.65, 11.376], [1.742, 6.329, 11.43], [8.426, 7.992, 5.681], [3.049, 3.272, 10.866], [4.554, 2.88, 10.305], [3.906, 7.888, 8.087], [3.299, 6.776, 11.328], [9.047, 0.356, 5.553], [1.273, 0.52, 8.563], [5.052, 3.951, 6.707], [8.095, 9.594, 6.055], [8.754, 8.41, 8.619], [5.478, 4.153, 10.692], [4.745, 8.838, 13.606], [1.545, 2.655, 10.616], [2.573, 0.771, 6.023], [4.541, 2.48, 7.158], [5.128, 10.182, 6.188], [0.454, 7.213, 11.908], [0.679, 2.59, 14.819], [8.548, 9.509, 11.538], [8.398, 8.465, 12.809], [6.601, 5.176, 10.126], [4.924, 8.616, 12.039], [2.821, 4.83, 14.106], [0.145, 3.519, 10.863], [1.934, 5.294, 12.763], [2.347, 10.496, 7.459], [5.582, 10.144, 14.078], [4.578, 6.407, 7.938], [9.143, 3.573, 10.131], [9.94, 3.59, 14.521], [5.966, 6.63, 10.564], [5.45, 1.637, 10.876], [7.896, 7.128, 8.106], [5.435, 1.147, 6.87], [3.135, 2.264, 6.362], [9.962, 4.317, 7.15], [7.045, 2.428, 12.755], [4.354, 2.448, 8.764], [2.32, 7.533, 7.848], [6.473, 6.124, 6.18], [8.878, 5.3, 6.427], [1.109, 0.936, 5.343], [4.248, 8.421, 9.564], [0.96, 6.769, 8.323], [9.624, 3.639, 8.597], [4.681, 8.892, 7.073], [5.628, 5.337, 7.33], [1.619, 2.009, 9.136], [3.78, 10.468, 5.264], [7.34, 0.055, 11.598], [9.903, 10.328, 11.684], [1.214, 10.029, 9.85], [6.39, 5.639, 20.42], [7.644, 2.137, 22.002], [6.326, 5.496, 14.413], [6.394, 1.987, 18.291], [9.113, 5.641, 20.607], [6.39, 2.138, 20.42], [6.352, 0.388, 22.376], [3.998, 7.366, 15.993], [6.351, 7.394, 22.376], [10.426, 5.486, 16.598], [8.287, 8.98, 16.9], [8.058, 5.207, 17.532], [1.098, 3.89, 22.368], [10.229, 7.389, 20.895], [5.396, 9.069, 16.655], [5.435, 6.003, 16.446], [8.195, 2.374, 17.374], [4.04, 0.116, 16.939], [9.073, 0.432, 16.999], [7.646, 9.136, 22.002], [10.744, 2.304, 16.497], [3.865, 2.14, 20.616], [6.393, 9.134, 20.418], [10.227, 3.889, 20.894], [1.098, 0.389, 22.369], [8.066, 6.792, 15.349], [9.114, 9.138, 20.608], [5.557, 3.842, 18.74], [10.577, 7.545, 18.538], [4.977, 7.392, 20.906], [7.636, 0.283, 18.46], [8.794, 7.387, 22.425], [3.539, 3.889, 22.428], [5.125, 7.388, 18.805], [6.351, 3.892, 22.377], [2.503, 3.623, 17.852], [8.792, 3.889, 22.42], [2.389, 9.138, 22.001], [10.55, 3.909, 18.759], [1.097, 7.389, 22.369], [2.823, 0.366, 15.491], [2.784, 8.447, 17.248], [6.243, 5.717, 18.284], [5.319, 1.653, 16.611], [1.276, 2.117, 18.302], [1.14, 5.633, 20.412], [10.381, 8.229, 14.636], [2.391, 5.637, 22.0], [7.646, 5.639, 22.001], [2.706, 5.938, 15.363], [5.164, 0.312, 18.806], [8.051, 0.549, 15.276], [10.228, 0.39, 20.896], [3.862, 9.142, 20.616], [3.538, 0.39, 22.431], [3.863, 5.641, 20.614], [1.137, 2.137, 20.414], [8.794, 0.388, 22.423], [4.978, 0.39, 20.907], [10.411, 0.479, 18.762], [9.01, 7.023, 17.157], [1.235, 9.289, 18.209], [6.584, 9.028, 18.339], [4.979, 3.892, 20.904], [4.447, 4.711, 13.903], [1.382, 9.804, 14.542], [10.847, 9.861, 16.547], [1.139, 9.134, 20.414], [9.11, 2.138, 20.607], [2.391, 2.139, 22.0], [3.537, 7.389, 22.429], [8.949, 3.865, 16.269], [1.75, 9.595, 12.584], [0.563, 1.103, 14.236], [3.331, 8.575, 14.402], [2.497, 0.516, 18.258], [9.593, 6.738, 13.42], [7.19, 3.864, 15.278], [6.391, 1.795, 14.594], [7.638, 7.317, 18.608], [1.397, 5.334, 18.043], [7.424, 8.957, 14.823], [2.082, 3.42, 14.607]]}, "run_times": ["melt and quench of 2 cells with the learned potential PET-MAD, 64 runs (155 atoms): 2,011 to 4,575 s each on 4 vCPUs (AMD EPYC, Intel Xeon).", "r²SCAN relaxation, 128 runs (155 atoms): 317 to 1,698 s each on 16 vCPUs (AMD EPYC, Intel Xeon).", "HSE06 single point, 4 runs (155 atoms): 602 to 861 s each on 16 vCPUs (AMD EPYC)."]}